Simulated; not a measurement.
{"formula": "Sr2PtCu", "space_group": "R3m", "property": "one free layer's structure and bands, and the energy to peel it off the crystal", "method": {"name": "r²SCAN+rVV10", "program": "dft", "known_error": "Layers with moments or a Hubbard U are all but untested against measurement, and in our tests of r²SCAN+rVV10 on others its exfoliation energies lay within the wide scatter of measurements for three crystals and 35% under the one measurement for a fourth, and of gapless layers only graphene has been compared, whose work function it put 0.3 eV too low."}, "notes": ["The layer's values leave out spin–orbit coupling.", "r²SCAN can give a metal moments that the real one lacks, so the layer's may be false, and so may the bands that it has with them.", "The layer was relaxed with about 14 Å of vacuum between its images, keeping its symmetry, and wasn't tested for distortions or unstable vibrations. Its cell is converged to about 0.3% by its stress, with any steps made between relaxations in fixed cells.", "The space group and the ground state are the bulk crystal's, as are the sizes of the errors in the later notes, though their warnings about the method hold for the layer too."], "caution": "Some of these results are doubtful; see the notes after them.", "structure": {"free_layer": {"layer_group_in_its_standard_setting": "p-6m2", "cell": {"a": 4.372, "b": 4.372, "gamma": 120.0}, "columns": ["element", "x", "y", "height_Å"], "atoms": [["Sr", 0.0, 0.0, -1.883], ["Sr", 0.0, 0.0, 1.883], ["Pt", 0.3333, 0.6667, 0.0], ["Cu", 0.6667, 0.3333, 0.0]], "relaxed_in": "r²SCAN+rVV10"}, "bulk_crystal": {"cell": {"a": 4.34, "c": 23.147}, "sites": [["Sr", "3a", 0, 0, 0], ["Sr", "3a", 0, 0, 0.1671], ["Pt", "3a", 0, 0, 0.4166], ["Cu", "3a", 0, 0, 0.7504]], "relaxed_in": "r²SCAN+rVV10", "starting_structure": "a calculated one from the Alexandria database"}}, "values": {"exfoliation_energy_meV_per_Å2": 41.5, "exfoliation_energy_meV_per_atom": 169, "layer_band_gap_eV": 0.0, "layer_states_at_fermi_level_per_eV_per_atom": 0.54, "layer_work_function_eV": 2.87, "layer_magnetic_order": "ferromagnetic", "layer_net_moment_μB_per_formula_unit": 0.39, "layer_thickness_between_outermost_nuclei_Å": 3.77, "layer_strain_when_freed_percent": 0.7, "layer_spacing_in_the_crystal_Å": 7.72, "shortest_contact_between_layers_Å": 4.59}, "ground_state": {"method": "r²SCAN+rVV10", "program": "dft", "energy_above_hull_meV_per_atom": 36, "magnetic_order": "none"}, "notes_on_the_results": {"notes": ["Those differ slightly, which adds to the error of any difference between the runs, and can by itself fail a check.", "Unlike the crystal, the free layer has moments, from a start with parallel spins, which alone was tried.", "The shortest contact between the crystal's layers is Sr–Sr, which may be partly a chemical bond, unlike those in the van der Waals crystals of our tests.", "The remaining notes are on the crystal's structure and ground state.", "Another structure of this formula, one from OQMD in space group P2_1/m, lies 30 meV per atom below the crystal."]}, "run_times": {"this_property": ["r²SCAN+rVV10 single point (4 atoms, 1,521 k-points): 83 s on 4 vCPUs (Intel Xeon).", "r²SCAN+rVV10 single point (4 atoms, 1,521 k-points): 24 s on 16 vCPUs (AMD EPYC).", "r²SCAN+rVV10 single point, 4 runs (4 atoms, 169 k-points, cell with vacuum): from 35 s to 98 s (spin-polarised) on 4 vCPUs (Intel Xeon), summing to 4.8 min.", "r²SCAN+rVV10 relaxation in a fixed cell, 3 runs (4 atoms, 169 k-points, spin-polarised, cell with vacuum, 4 steps): 51 to 67 s each on 16 vCPUs, summing to 2.8 min.", "r²SCAN+rVV10 single point with band energies (4 atoms, 169 k-points, bands at 90 k-points, spin-polarised, cell with vacuum): 27 s on 16 vCPUs (AMD EPYC).", "Together these used 84 vCPU-minutes."]}}